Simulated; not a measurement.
{"formula": "Na2LaBiO4", "space_group": "P2/m", "property": "band gap", "method": {"name": "HSE06, without phonons or spin–orbit coupling, but for the values that name the coupling", "program": "dft", "known_error": "In our tests on 56 compounds of Tl, Pb or Bi, HSE06 without spin–orbit coupling missed the measured gap by 0.5 eV on average, and was usually too wide."}, "notes": ["The change that spin–orbit coupling makes to the gap is from HSE06 made self-consistent with it.", "In our tests on 16 gaps under 4 eV, HSE06 with the coupling was 0.2 eV narrower than measured on average, and it can be 1 eV narrower in an ionic crystal.", "Coordinates of k are in the reciprocal axes of the conventional cell."], "values": {"band_gap_eV": 2.76, "gap_type": "indirect", "valence_top_at": "zone-boundary point k = (0, 0.5, 0)", "conduction_bottom_at": "zone-boundary point k = (0, 0, 0.5)", "least_direct_gap_eV": 3.25, "least_direct_gap_at": "zone-boundary point k = (0, 0, 0.5)", "band_gap_with_spin_orbit_eV": 2.39, "least_direct_gap_with_spin_orbit_eV": 2.88}, "structure": {"cell": {"a": 5.941, "b": 3.596, "c": 6.188, "beta": 110.05}, "sites": [["Na", "1a", 0, 0, 0], ["Na", "1f", 0, 0.5, 0.5], ["La", "1e", 0.5, 0.5, 0], ["Bi", "1g", 0.5, 0, 0.5], ["O", "2m", 0.2767, 0, 0.7576], ["O", "2n", 0.2704, 0.5, 0.2585]], "relaxed_in": "r²SCAN", "starting_structure": "a calculated one from the Alexandria database"}, "ground_state": {"method": "r²SCAN", "program": "dft", "energy_above_hull_meV_per_atom": 87, "band_gap_eV": 2.21, "band_gap_with_spin_orbit_eV": 1.85, "magnetic_order": "none"}, "run_times": {"this_property": ["HSE06 single point with band energies, 2 runs (8 atoms): 6 s (45 k-points, bands at 2 k-points) and 15 s (80 k-points, bands at 5 k-points) on 16 vCPUs (Intel Xeon).", "HSE06+SOC single point with band energies (8 atoms, 45 k-points, bands at 2 k-points): 28 s on 16 vCPUs (Intel Xeon).", "Together these used 13 vCPU-minutes."]}}